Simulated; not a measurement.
{"formula": "IrTe6Br3", "space_group": "R-3c", "property": "band gap under pressure", "method": {"name": "r²SCAN+rVV10, from cells of slightly less and more volume with the shape and atoms relaxed, at 0 K", "program": "dft", "known_error": "In our tests of r²SCAN on nine mostly stiff crystals without moments, the gap's dE/d ln V was on average 1.0 eV from the measured one and its dE/dP 7 meV per GPa, though a soft crystal's error per GPa can be many times that."}, "notes": ["Its molecules, chains or layers are only weakly bound to one another, so the modulus, and any slope per GPa, is rough.", "The slopes leave out spin–orbit coupling, which can change them.", "The remaining notes are on the crystal's structure and ground state.", "In our tests on compounds of Rh, Ir, Pd, Pt or Au with oxygen or a halogen, the gap in r²SCAN+rVV10 was typically 30 to 50% narrower than HSE06's, which may itself be too wide.", "With spin–orbit coupling a gap in r²SCAN+rVV10 is usually too narrow, so it needn't be nearer the real one than the gap without."], "caution": "Some of these results are doubtful; see the notes after them.", "values": {"gap_slope_with_pressure_meV_per_GPa": -52.8, "gap_slope_with_log_volume_eV": 1.23, "least_direct_gap_slope_with_log_volume_eV": 0.42, "hydrostatic_bulk_modulus_GPa": 23.3}, "structure": {"cell": {"a": 14.773, "c": 9.832}, "sites": [["Ir", "6a", 0, 0, 0.25], ["Te", "36f", 0.0746, 0.1715, 0.0951], ["Br", "18e", 0.7296, 0, 0.25]], "relaxed_in": "r²SCAN+rVV10", "starting_structure": "a calculated one from the Materials Project"}, "ground_state": {"method": "r²SCAN+rVV10", "program": "dft", "energy_above_hull_meV_per_atom": 0, "band_gap_eV": 1.28, "band_gap_with_spin_orbit_eV": 0.96, "magnetic_order": "none"}, "notes_on_the_results": {"notes": ["With 2% less and more volume (steps of 0.02 in ln V), and the shape and atoms relaxed, the pressure changes by +0.51 and −0.42 GPa, which is a bulk modulus of 23.3 GPa. Each 1% of volume changes a by 0.41% and c by 0.18%.", "The r²SCAN+rVV10 gap changes by −26 meV when squeezed and by +24 meV when stretched, so dE/d ln V is 1.23 eV and dE/dP is −52.8 meV per GPa.", "The least direct gap changes by −9 meV when squeezed and by +8 meV when stretched, so its dE/d ln V is 0.42 eV and its dE/dP is −17.9 meV per GPa.", "A slope of under 1 eV in the volume is within the method's error, so even its sign is unsure.", "The remaining notes are on the crystal's structure and ground state.", "The ground state's band edges weren't searched for again with spin–orbit coupling, so its gap with that may be too wide."]}, "run_times": {"this_property": ["r²SCAN+rVV10 relaxation in a fixed cell, 7 runs (20 atoms, 4×4×4 k-mesh): from 11 s (1 step) to 26 s (5 steps) on 16 vCPUs (AMD EPYC), summing to 2.1 min.", "r²SCAN+rVV10 single point with band energies, 3 runs (20 atoms, 3×3×3 k-mesh, bands at 16 k-points): 8 to 10 s each on 16 vCPUs (AMD EPYC), summing to 28 s.", "Together these used 41 vCPU-minutes."]}}